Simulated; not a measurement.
{"formula": "Hf2Cr3Si4", "space_group": "P2_1/c", "property": "orbital make-up of the electronic states", "method": {"name": "r²SCAN, with Löwdin's projections of the states", "program": "our DFT code", "known_error": "In our tests on 61 crystals, our DFT code and VASP agreed within 0.05 eV on a centre and 1 point on a share nine times in ten, but another choice of orbitals often changes a share by 10 to 60% of itself, and typically moves a centre by 0.1 eV, or by 0.3 for an early metal's d and 0.7 for a metal's p."}, "notes": ["Our DFT code projects the states on free atoms' orbitals, made orthogonal by Löwdin's method, and our own script averages over energy, so counts and shares are approximate.", "A shell's centre is the mean energy of the middle 80% of its filled states, over all its element's atoms, and its marks are the means around their 10% and 90% points. Its count includes its share of the bonds, so a formally empty shell has one too.", "Energies are from the Fermi level, and states are counted down to −17 eV. A shell may have gaps between its marks, so its centre is a mean and needn't be a level. Weight in a distant band can pull a mark far out, and the centre too.", "Densities of states are of both spins, and are converged to about 5%, except beside narrow peaks and in dips. Those at the Fermi level are averaged over about 0.1 eV, so beside a steep edge they take in its tail.", "The rest of the states lies in shells that aren't named, such as most elements' outer s, or in no orbital, as between the atoms. Most metals' empty p shells aren't projected on, so their neighbours' counts and shares take in part of that weight.", "These states are calculated without spin–orbit coupling, which would split Hf 5d.", "The remaining notes are on the crystal's structure and ground state.", "r²SCAN can give a metal moments that are too large, or that the real one lacks, and can choose the wrong order."], "structure": {"cell": {"a": 6.49, "b": 6.48, "c": 6.437, "beta": 109.65}, "sites": [["Hf", "4e", 0.3093, 0.17, 0.439], ["Cr", "2a", 0, 0, 0], ["Cr", "4e", 0.2522, 0.6569, 0.2476], ["Si", "4e", 0.0074, 0.635, 0.8697], ["Si", "4e", 0.4117, 0.5476, 0.6359]], "relaxed_in": "r²SCAN", "starting_structure": "a calculated one from the Alexandria database"}, "values": {"filled_shells": {"Hf 5d": {"electrons_per_atom": 3.3, "centre_eV": -3.1, "lower_mark_eV": -7.7, "upper_mark_eV": -0.7}, "Cr 3d": {"electrons_per_atom": 5.3, "centre_eV": -2.14, "lower_mark_eV": -5.1, "upper_mark_eV": -0.6}, "Si 3p": {"electrons_per_atom": 2.9, "centre_eV": -4.02, "lower_mark_eV": -7.5, "upper_mark_eV": -1.9}}, "states_at_the_fermi_level_per_eV_per_atom": 0.31, "mean_states_per_eV_per_atom_in_ranges_from_the_fermi_level": {"−1.5 to 0 eV": 0.62, "−0.3 to 0 eV": 0.42, "0 to 0.3 eV": 0.37, "0 to 1.5 eV": 0.65}, "shares_at_the_fermi_level_percent": {"Cr 3d": 59, "Hf 5d": 25, "Si 3p": 11, "the rest": 5}, "states_at_the_fermi_level_per_eV_per_atom_of_its_element": {"Hf 5d": 0.34, "Cr 3d": 0.55, "Si 3p": 0.077}}, "ground_state": {"method": "r²SCAN", "program": "our DFT code", "energy_above_hull_meV_per_atom": 0, "magnetic_order": "antiferromagnetic"}, "notes_on_the_results": {"notes": ["Within 1.5 eV of the Fermi level the density of states, per eV and atom and averaged over about 0.1 eV, is highest (0.86) at +0.80 eV. Within 1.5 eV of the Fermi level it is lowest (0.30) at −0.05 eV."]}, "run_times": {"this_property": ["Our DFT code, r²SCAN single point with density of states (36 atoms, 108 k-points, 660-point k-mesh for the density of states, spin-polarised): 6.8 min on 16 vCPUs (Intel Xeon)."]}}